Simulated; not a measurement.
{"molecule": "CuCp(PMe3)", "what": "The cross section and rate for the ionisation of (cyclopentadienyl)(trimethylphosphine)copper by electrons, with its polarisability, in the gas", "formula": "C8H14CuP", "ligands": {"Cp": "cyclopentadienyl", "PMe3": "trimethylphosphine"}, "about": "Each species is calculated as one molecule in vacuum, in its lowest form found. Molecules are chosen to fill series, and some have never been made.", "series": ["The ions of MCp(PMe3), in the gas", "The ions of Cu(PMe3)X, in the gas", "The ions of CuCpL (L neutral), in the gas"], "method": {"structure": "The lowest form found of the neutral, a singlet, from starts that the learned potential OrbMol-v2 proposed. It was relaxed in ωB97X-D3(BJ), in PySCF.", "cross_section": "The binary-encounter-Bethe (BEB) model of Kim and Rudd (Phys. Rev. A 50, 3954), a formula with no fitted constant, on the binding and kinetic energies of Hartree–Fock orbitals from PySCF 2.15.1. Those are in def2-TZVP. The level with the largest share (94%) of the orbital that ωB97X-D3(BJ)'s ion lacks is moved to ωB97M-V's vertical ionisation energy, as is any that lies above that, and the others keep Hartree–Fock's energies, which are often too deep. The rates depend strongly on those levels, so they're rougher than the peak. It's the total over all the ions that a collision gives, but leaves out excitation followed by autoionisation. Orbitals of like energies are listed together. Atoms beyond Ne have that basis uncontracted, and SBKJC core potentials, after Huo and Kim (Chem. Phys. Lett. 319, 576). Ionisation from those cores is left out.", "on_G₀W₀'s_levels": "The same sum, on ωB97X-D3(BJ)'s orbitals in that basis, with their binding energies from PySCF's G₀W₀ (density-fitted, by analytic continuation), and with no level moved. Each estimates a band of the photoelectron spectrum, without spin–orbit coupling, though beyond about 20 eV a real band often breaks up into satellites. Levels that DFT puts deeper than 40 eV only keep DFT's energies, and are marked so. A level's make-up is Löwdin's, in the free atoms' orbitals.", "dipole_and_polarisability": "ωB97M-V without its VV10 term, in PySCF, with all electrons in x2c-TZVPPall and diffuse functions. The polarisability is the electronic part alone, from the dipole in small static fields."}, "checks_against_measurements": ["On 1 measured peak cross section of a transition metal's compound, BEB on Hartree–Fock's levels is off by 0.30 Å² (2.0%), but that is too few to judge. BEB on G₀W₀'s levels is off by 9.7%.", "The rates, and the cross sections away from the peak, aren't checked.", "On 23 measured first photoelectron bands of transition metals' compounds (mostly closed shells), G₀W₀ is off by a mean of 0.25 eV (2.6%) and at most 0.7 eV, which passes the limit of 5% that was set beforehand. Their deeper levels aren't checked.", "On 16 measured polarisabilities (of hydrides, halides, three metallocenes and OsO4), ωB97M-V is off by a mean of 0.31 Å³ (3.6%), which passes the limit of 6% that was set beforehand, as do its trends. It had no case like this one, so this counts as unchecked."], "vertical_ionisation_energy_eV": {"ωB97M-V": 7.02, "PBE0-D3(BJ)": 6.89, "r²SCAN-D4": 6.84, "B2GP-PLYP-D3(BJ)": 7.06}, "Hartree–Fock_orbitals_[binding_eV,kinetic_eV,electrons]": [[7.2, 43.2, 4, "moved to the ionisation energy"], [10.0, 76.0, 2], [12.5, 165.9, 4], [12.8, 213.9, 4], [12.9, 132.5, 2], [13.4, 58.9, 4], [13.4, 69.1, 4], [14.0, 77.2, 2], [14.3, 77.1, 4], [15.1, 27.6, 2], [15.6, 28.1, 4], [16.5, 25.1, 4], [17.0, 23.7, 2], [18.2, 28.9, 2], [19.1, 36.2, 4], [20.3, 24.2, 2], [25.0, 41.5, 4], [26.1, 33.6, 4], [28.6, 24.8, 2], [30.7, 38.0, 2], [91.5, 137.4, 6], [140.3, 72.2, 2], [305.1, 435.9, 16]], "BEB_cross_section_Å²": {"8 eV": 0.489, "10 eV": 1.49, "12 eV": 2.5, "15 eV": 4.31, "20 eV": 8.77, "30 eV": 16.1, "50 eV": 22.8, "70 eV": 24.7, "100 eV": 24.6, "200 eV": 20.4, "500 eV": 12.6, "1000 eV": 7.81}, "its_peak": {"eV": 82, "Å²": 24.9}, "BEB_rate_coefficient_for_Maxwellian_electrons_m³_per_s": {"kT = 2 eV": {"value": 1.6e-15, "with_the_methods'_highest_and_lowest_ionisation_energies": [1.6e-15, 1.8e-15]}, "kT = 3 eV": {"value": 8e-15, "with_the_methods'_highest_and_lowest_ionisation_energies": [7.9e-15, 8.7e-15]}, "kT = 5 eV": {"value": 3.8e-14, "with_the_methods'_highest_and_lowest_ionisation_energies": [3.8e-14, 4e-14]}, "kT = 10 eV": {"value": 1.7e-13, "with_the_methods'_highest_and_lowest_ionisation_energies": [1.7e-13, 1.8e-13]}}, "on_G₀W₀'s_levels": {"G₀W₀_levels_[binding_eV,kinetic_eV,electrons,make-up]": [[7.0, 69.4, 4, "82% C 2p"], [8.4, 146.9, 2, "49% Cu 3d, 25% P 3p"], [9.0, 254.7, 4, "97% Cu 3d"], [9.5, 193.2, 4, "73% Cu 3d, 23% C 2p"], [10.7, 112.0, 2, "40% Cu 3d, 26% P 3p"], [12.1, 38.7, 4, "78% C 2p"], [12.5, 32.2, 6, "67% C 2p"], [12.8, 47.3, 4, "64% C 2p, 25% H 1s"], [14.2, 28.2, 2, "59% C 2p, 39% H 1s"], [14.6, 27.5, 4, "59% C 2p, 36% H 1s"], [15.4, 24.8, 4, "58% C 2p, 29% H 1s"], [15.8, 23.1, 2, "55% C 2p, 29% H 1s"], [16.6, 28.0, 2, "56% C 2p, 30% H 1s"], [17.0, 36.7, 4, "48% C 2p, 25% C 2s"], [18.3, 24.3, 2, "37% C 2p, 28% P 3s"], [21.4, 42.2, 4, "55% C 2s, 30% C 2p"], [22.9, 34.4, 4, "52% C 2s, 36% H 1s"], [24.8, 24.4, 2, "41% C 2s, 24% P 3s"], [25.8, 38.5, 2, "63% C 2s, 25% C 2p"], [78.5, 137.3, 6, "100% Cu 3p", "DFT's"], [122.4, 72.0, 2, "98% Cu 3s", "DFT's"], [279.2, 435.5, 16, "99% C 1s", "DFT's"]], "BEB_cross_section_Å²": {"8 eV": 0.336, "10 eV": 1.24, "12 eV": 2.33, "15 eV": 5.16, "20 eV": 11.2, "30 eV": 20.1, "50 eV": 27.6, "70 eV": 29.4, "100 eV": 29.0, "200 eV": 23.8, "500 eV": 14.6, "1000 eV": 9.04}, "its_peak": {"eV": 78, "Å²": 29.5}, "BEB_rate_coefficient_for_Maxwellian_electrons_m³_per_s": {"kT = 2 eV": 1.5e-15, "kT = 3 eV": 8.6e-15, "kT = 5 eV": 4.5e-14, "kT = 10 eV": 2.1e-13}, "agreement": "Its first level, at 7.02 eV, is within 1% of ωB97M-V's vertical ionisation energy without its spin–orbit shift. Its peak is 19% above that on Hartree–Fock's levels, and its rate at kT = 3 eV is 6% above theirs."}, "in_ωB97M-V": {"dipole_moment_D": 5.45, "mean_polarisability_Å³": 21.5}, "atoms_in_ωB97X-D3(BJ)_Å": "Cu 0.000 0.000 0.000; C -1.706 0.994 1.022; C -1.858 -0.418 1.147; C -0.744 -0.918 1.883; C 0.097 0.185 2.213; C -0.498 1.366 1.681; H -2.405 1.673 0.533; H -2.694 -1.008 0.770; H -0.579 -1.958 2.168; H 1.018 0.136 2.795; H -0.110 2.380 1.784; C 2.378 -1.554 -1.795; P 1.076 -0.279 -1.824; C 0.080 -0.775 -3.267; C 1.973 1.177 -2.453; H 2.885 -1.639 -2.769; H 1.930 -2.523 -1.531; H 3.116 -1.299 -1.020; H -0.433 -1.722 -3.045; H -0.687 -0.010 -3.457; H 0.702 -0.899 -4.167; H 2.699 1.509 -1.697; H 2.500 0.955 -3.394; H 1.259 1.997 -2.620", "run_times": ["ωB97X-D3(BJ) relaxations of a neutral species, with its vibrations, and its single points in four functionals and with spin–orbit coupling, and its ions at that structure, its Hartree–Fock orbitals and its dipole in small fields, in PySCF (24 atoms): 1,005 s on 16 vCPUs (Intel Xeon).", "ωB97X-D3(BJ) single points of a neutral and its cation, with the neutral's Hartree–Fock orbitals and G0W0 levels, in PySCF (24 atoms): 292 s on 16 vCPUs (AMD EPYC)."]}